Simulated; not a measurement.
{"formula": "C22H16Cd3N30S6", "space_group": "P-1", "property": "effective masses", "method": {"name": "r²SCAN+rVV10 without spin–orbit coupling or phonons, as the bare bands' conductivity masses, averaged over each edge's carriers at 300 K", "program": "The DFT code and BoltzTraP2 26.3.1"}, "notes": ["A carrier's mass is the harmonic mean over directions.", "The distance to the next band is the least at one k-point, among the states within 0.1 eV of the edge.", "A density-of-states mass gives the effective density of states at 300 K, and can lie under the conductivity mass where a band isn't parabolic.", "Values are capped at 50 mₑ. A heavier mass is only rough, and the interpolation's noise can make it far too light.", "Coordinates of k are in the reciprocal axes of the conventional cell.", "The remaining notes are on the crystal's structure and ground state.", "The gap in r²SCAN+rVV10 is typically 20 to 30% too narrow, by our tests."], "caution": "Some of these results are doubtful; see the notes after them.", "values": {"electron_mass_mₑ": 10, "electron_masses_by_direction_mₑ": {"at 5° from a": 4.0, "at 5° from b": 22, "at 2° from the normal to the ab plane": "over 50"}, "electron_mass_within_layers_mₑ": 11, "electron_density_of_states_mass_mₑ": 8.8, "effective_density_of_conduction_states_at_300_K_per_cm3": 6.6e+20, "conduction_bottom_at": "zone-boundary point k = (0.5, 0.5, 0.5)", "distance_to_the_next_conduction_band_eV": 0.01, "hole_mass_mₑ": 24, "hole_masses_by_direction_mₑ": {"at 4° from a": 13, "at 12° from the normal to the ac plane": 29, "at 12° from the normal to the ab plane": "over 50"}, "hole_mass_within_layers_mₑ": 25, "hole_density_of_states_mass_mₑ": 7.7, "effective_density_of_valence_states_at_300_K_per_cm3": 5.3e+20, "valence_top_at": "zone-boundary point k = (0.5, 0, 0)", "distance_to_the_next_valence_band_eV": 0.04}, "structure": {"cell": {"a": 6.84, "b": 10.444, "c": 13.927, "alpha": 88.06, "beta": 80.42, "gamma": 80.54}, "sites": [["Cd", "1a", 0, 0, 0], ["Cd", "2i", 0.2602, 0.6293, 0.5857], ["C", "2i", 0.031, 0.0856, 0.361], ["C", "2i", 0.0904, 0.5543, 0.3867], ["C", "2i", 0.1642, 0.3863, 0.0629], ["C", "2i", 0.1916, 0.1358, 0.7932], ["C", "2i", 0.2565, 0.181, 0.0966], ["C", "2i", 0.2443, 0.1716, 0.5419], ["C", "2i", 0.3432, 0.7946, 0.0952], ["C", "2i", 0.3723, 0.9703, 0.7105], ["C", "2i", 0.3804, 0.6407, 0.8765], ["C", "2i", 0.4166, 0.3375, 0.26], ["C", "2i", 0.473, 0.2548, 0.6011], ["N", "2i", 0.0565, 0.3197, 0.0216], ["N", "2i", 0.0753, 0.8233, 0.6012], ["N", "2i", 0.114, 0.1905, 0.044], ["N", "2i", 0.1961, 0.5704, 0.4416], ["N", "2i", 0.1968, 0.0329, 0.8488], ["N", "2i", 0.2756, 0.8832, 0.0498], ["N", "2i", 0.2921, 0.3028, 0.1109], ["N", "2i", 0.2877, 0.6192, 0.8059], ["N", "2i", 0.3022, 0.1003, 0.7046], ["N", "2i", 0.31, 0.9281, 0.797], ["N", "2i", 0.3334, 0.1749, 0.6227], ["N", "2i", 0.3249, 0.245, 0.4743], ["N", "2i", 0.4328, 0.3335, 0.1616], ["N", "2i", 0.416, 0.6332, 0.7201], ["N", "2i", 0.4678, 0.2978, 0.5123], ["H", "2i", 0.114, 0.2327, 0.811], ["H", "2i", 0.156, 0.4905, 0.0625], ["H", "2i", 0.1235, 0.118, 0.5387], ["H", "2i", 0.2889, 0.317, 0.3113], ["H", "2i", 0.3357, 0.0934, 0.1245], ["H", "2i", 0.323, 0.6413, 0.9533], ["H", "2i", 0.4335, 0.7221, 0.3487], ["H", "2i", 0.4648, 0.9153, 0.6506], ["S", "2i", 0.0465, 0.4735, 0.694], ["S", "2i", 0.1735, 0.9579, 0.312], ["S", "2i", 0.4418, 0.6704, 0.154]], "relaxed_in": "r²SCAN+rVV10", "starting_structure": "a measured one from the Crystallography Open Database"}, "ground_state": {"method": "r²SCAN+rVV10", "program": "dft", "energy_above_hull_meV_per_atom": 351, "magnetic_order": "none"}, "notes_on_the_results": {"notes": ["The conduction band comes within 0.02 eV of its bottom at the zone-boundary point k = (0.5, 0, 0) too.", "Electrons, whose edge lies at the zone-boundary point k = (0.5, 0.5, 0.5): 4.01 mₑ at 5° from a, 22.3 at 5° from b and 250 at 2° from the normal to the ab plane, with a harmonic mean of 10.1. Within the layers the mass runs from 5.86 mₑ at 17° from [110] to 240 at 6° from the normal to the ab plane, with a harmonic mean of 11.4, or 10.5 with the heavier counted as 50. Their band comes within 0.02 eV of that edge at the zone-boundary point k = (0.5, 0, 0), where the gap counts as direct. Their density-of-states mass, with all bands and valleys, is 8.85 mₑ. At the edge's own wavevector, the next band lies 0.04 eV higher. Among the states within 0.1 eV of the edge, that vertical distance falls to about 0.01 eV.", "Holes, whose edge lies at the zone-boundary point k = (0.5, 0, 0): 12.7 mₑ at 4° from a, 28.7 at 12° from the normal to the ac plane and 91 at 12° from the normal to the ab plane, with a harmonic mean of 24.1. Within the layers the mass runs from 14.9 mₑ at 16° from [110] to 77 at 5° from the normal to the ab plane, with a harmonic mean of 24.9, or 22.9 with the heavier counted as 50. Their density-of-states mass, with all bands and valleys, is 7.67 mₑ. At the edge's own wavevector, the next band lies 0.11 eV lower. Among the states within 0.1 eV of the edge, that vertical distance falls to about 0.04 eV."], "on_the_method": {"known_error": "We have no test on bands as narrow as its electrons' and holes', whose masses depend strongly on the functional, and whose real carriers often hop as small polarons."}}, "run_times": {"this_property": ["r²SCAN+rVV10 single point with band energies, 6 runs (77 atoms, 12 k-points): from 11 s (bands at 1 k-point) to 2.3 min (bands at 320 k-points) on 16 vCPUs (AMD EPYC), summing to 6.8 min.", "BoltzTraP2, band interpolation and Boltzmann transport (77 atoms, 16 bands, 253 irreducible k-points): 6 s on 4 vCPUs (AMD EPYC).", "Together these used 1.8 vCPU-hours."]}}